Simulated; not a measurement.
{"formula": "Sr5Zn3", "space_group": "P4/mmm", "property": "phonon-limited electrical resistivity", "method": {"name": "Harmonic phonons and their coupling to the electrons by linear response in r²SCAN, without spin–orbit coupling, and then the Boltzmann equation, whose result our own script scales to the converged plasma energy", "program": "dft", "known_error": "In our tests it gave 0.35 to 1.6 times the measured resistivities of 37 compounds, and typically 0.85 times."}, "notes": ["The mesh of phonons stands for a supercell 12 Å wide. The electrons' smearing of 0.4 eV, with which the phonons were calculated, can hide a weak charge-density wave. For the sums over the Fermi surface, the phonons and their coupling were interpolated onto a much denser mesh.", "The resistivity that is given without an axis is the inverse of the conductivity's mean over directions, the mean free path is a mean too, and the plasma energy a root mean square.", "In our tests on 20 superconductors, λ in r²SCAN was typically 1.5 times the value inferred from experiment."], "caution": "Some of these results are doubtful; see the notes after them.", "structure": {"cell": {"a": 3.941, "c": 18.234}, "sites": [["Sr", "1a", 0, 0, 0], ["Sr", "2g", 0, 0, 0.2079], ["Sr", "2h", 0.5, 0.5, 0.3972], ["Zn", "1b", 0, 0, 0.5], ["Zn", "2h", 0.5, 0.5, 0.1078]], "relaxed_in": "r²SCAN", "starting_structure": "a calculated one from the Alexandria database"}, "values": {"resistivity_300K_microohm_cm": 27, "resistivity_by_axis_300K_microohm_cm": {"a": 27, "c": 26}, "resistivity_rise_300K_percent_per_K": 0.34, "resistivity_77K_microohm_cm": 5.8, "resistivity_of_8nm_wire_along_best_of_three_axes_300K_microohm_cm": 38, "current_weighted_mean_free_path_300K_nm": 8.1, "drude_lifetime_300K_fs": 13, "electronic_thermal_conductivity_by_wiedemann_franz_300K_W_per_m_K": 27, "plasma_energy_eV": 3.8, "plasma_energy_by_axis_eV": {"a": 3.9, "c": 3.6}, "root_mean_square_fermi_speed_1e6_m_per_s": 0.52, "electron_phonon_coupling_lambda": 0.29, "transport_electron_phonon_coupling": 0.34, "phonon_energy_below_which_half_of_the_transport_coupling_lies_meV": 9.5, "phonon_energy_below_which_half_of_the_resistivity_at_77K_lies_meV": 9.0}, "ground_state": {"method": "r²SCAN", "program": "dft", "energy_above_hull_meV_per_atom": 12, "magnetic_order": "none"}, "notes_on_the_results": {"notes": ["In μΩ cm, the resistivity is 1207 times the transport coupling, λ_tr, over the square of the plasma energy in eV, times 0.99 for how fully 300 K excites the phonons, and times 0.96 for the rest: the current favours the states that scatter least, and the bands change within kT of the Fermi level. The rise with temperature and the value at 77 K are by Ziman's formula, which at 77 K lay 10 to 80% above the full Boltzmann equation in our tests.", "The wire is a square one along a, the best of three directions at right angles, whose walls scatter every electron diffusely. Wires in other directions may differ: in our two tests on cubic metals, they gave up to 7% more in NiAl, and about twice as much in ReO₃.", "The mean free path isn't scaled to the converged plasma energy, and its convergence with the mesh for the Fermi surface wasn't checked. With an eighth of the points on the mesh for the Fermi surface, the resistivity comes out 2% higher, and changes by up to 2% along single directions, and the wire's differs by 2%. The full mesh's density of states is within 3% of the converged one. The phonons' own mesh wasn't refined. The phonons were calculated directly at none of the wavevectors that would double the primitive cell, so an instability there could be missed."]}, "run_times": {"this_property": ["r²SCAN single point (8 atoms, 32 k-points): 7 s on 4 vCPUs (Intel Xeon).", "r²SCAN relaxation (8 atoms, 128 k-points, 3 steps): 16 s on 4 vCPUs (Intel Xeon).", "r²SCAN relaxation (8 atoms, 324 k-points, 3 steps): 12 s on 16 vCPUs (Intel Xeon).", "r²SCAN DFPT electron–phonon coupling with its ground state, Boltzmann resistivity and Eliashberg equations (8 atoms, 243 k-points, 9-point q-mesh, 4,608-point fine k- and q-mesh): 15 min on 60 vCPUs (Intel Xeon).", "Together these used 15 vCPU-hours."]}}